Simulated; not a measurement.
{"formula": "KCuZrTeS2", "space_group": "Cmcm", "property": "Bader charges", "method": {"name": "r²SCAN+rVV10, with Bader's analysis of the density", "program": "our DFT code", "known_error": "In our tests on over 100 crystals, our DFT code's and VASP's mean charges of an element differed by 0.01 e in the median, and by about 0.3 e at most, in perchlorates, where our DFT code's match a calculation with all the electrons."}, "notes": ["A Bader charge is not an oxidation state: in a salt it's usually smaller, and in an alloy it also counts how the atoms share the space.", "Our own script averages the atoms' charges, and gives any maximum of the density on a bond between two like atoms of a non-metal or metalloid to those atoms.", "Electrons between the atoms, as in an electride, count as an atom's unless the density has a maximum there.", "The values leave out spin–orbit coupling.", "The remaining notes are on the crystal's structure and ground state.", "r²SCAN+rVV10 puts Cu's and Ag's filled d levels too high, so such a compound's gap is typically 0.6 to 1.1 eV too narrow, and can close."], "values": {"mean_charges_e": {"K": 0.82, "Cu": 0.28, "Zr": 2.05, "Te": -0.83, "S": -1.16}, "mean_basin_volumes_Å3": {"K": 21.8, "Cu": 13.5, "Zr": 13.3, "Te": 38.5, "S": 31.4}}, "structure": {"cell": {"a": 3.822, "b": 15.226, "c": 10.348}, "sites": [["K", "4c", 0, 0.2182, 0.25], ["Cu", "4c", 0, 0.5218, 0.25], ["Zr", "4a", 0, 0, 0], ["Te", "4c", 0, 0.9078, 0.25], ["S", "8f", 0, 0.3946, 0.5684]], "relaxed_in": "r²SCAN+rVV10", "starting_structure": "a calculated one from the Open Quantum Materials Database"}, "ground_state": {"method": "r²SCAN+rVV10", "program": "our DFT code", "energy_above_hull_meV_per_atom": 37, "magnetic_order": "none"}, "run_times": {"this_property": ["Our DFT code, r²SCAN+rVV10 single point with Bader charges (12 atoms, 320 k-points): 31 s on 16 vCPUs (Intel Xeon)."]}}